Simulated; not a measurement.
{"formula": "AgBi2O3F", "space_group": "P2_1/m", "property": "band gap", "method": {"name": "HSE06, without phonons or spin–orbit coupling, but for the values that name the coupling", "program": "dft", "known_error": "In our tests on 56 compounds of Tl, Pb or Bi, HSE06 without spin–orbit coupling missed the measured gap by 0.5 eV on average, and was usually too wide."}, "notes": ["HSE06's band edges were sought on its k-mesh, at points where the ground state's bands lie at or near their edges, and where its own levels pointed to a narrower gap. So a place that symmetry doesn't fix is usually taken from those bands, and is only rough.", "The change that spin–orbit coupling makes to the gap is from HSE06 made self-consistent with it.", "In our tests on 16 gaps under 4 eV, HSE06 with the coupling was 0.2 eV narrower than measured on average, and it can be 1 eV narrower in an ionic crystal.", "Coordinates of k are in the reciprocal axes of the conventional cell."], "values": {"band_gap_eV": 2.5, "gap_type": "indirect", "valence_top_at": "zone-boundary point k = (0.5, 0, 0)", "conduction_bottom_at": "zone-boundary point k = (0.5, 0, −0.5)", "least_direct_gap_eV": 2.88, "least_direct_gap_at": "near k = (0.38, 0, 0.23)", "band_gap_with_spin_orbit_eV": 2.3, "least_direct_gap_with_spin_orbit_eV": 2.65}, "structure": {"cell": {"a": 7.61, "b": 3.542, "c": 8.478, "beta": 100.89}, "sites": [["Ag", "2e", 0.0587, 0.25, 0.3776], ["Bi", "2e", 0.1947, 0.25, 0.9851], ["Bi", "2e", 0.5783, 0.25, 0.3243], ["O", "2e", 0.3146, 0.25, 0.5308], ["O", "2e", 0.8053, 0.25, 0.2111], ["O", "2e", 0.9161, 0.25, 0.8816], ["F", "2e", 0.5188, 0.25, 0.8729]], "relaxed_in": "r²SCAN+rVV10", "starting_structure": "a calculated one from the Open Quantum Materials Database"}, "ground_state": {"method": "r²SCAN+rVV10", "program": "dft", "energy_above_hull_meV_per_atom": 50, "band_gap_eV": 1.71, "band_gap_with_spin_orbit_eV": 1.52, "magnetic_order": "none"}, "run_times": {"this_property": ["HSE06 single point with band energies, 2 runs (14 atoms): 37 s (48 k-points, bands at 5 k-points) and 46 s (18 k-points, bands at 3 k-points) on 16 vCPUs (AMD EPYC).", "HSE06+SOC single point with band energies (14 atoms, 18 k-points, bands at 3 k-points): 2.0 min on 16 vCPUs (AMD EPYC).", "Together these used 54 vCPU-minutes."]}}